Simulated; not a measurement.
{"title": "The resistivity that dilute C adds to Zr2Si", "method": "Plane-wave PAW DFT in our DFT code, at 570 eV with a Fermi–Dirac smearing of 0.1 eV. In a small cell of 96 sites, r²SCAN relaxed each defect from one or more shaken starts with no symmetry, and the lowest end was searched for lower electronic and magnetic states in each functional but LAK, which is run without spin, and only where r²SCAN finds no moment. A moment that gains under 0.01 eV is dropped. That form, and up to two within 0.2 eV of it, were then relaxed with their symmetry held in a large cell of 192 sites at the crystal's own lattice, which chose between them. The resistivity is that of a lone defect in the infinite metal, to all orders in the large cell's self-consistent potential (on 3×3×3 k-points), and is averaged over its equivalent sites and orientations. One at.% is one defect for each 100 of the crystal's atoms. At the Zr site, a separate search in that small cell began with the guest in holes beside the empty site, or in the place of an unlike neighbour that had moved onto it. A few of its lowest new ends were further starts, and were ranked in the large cell too. One is taken if it's lower by about 0.02 eV or more. PBEsol, RPBE and LAK take the same structure, scaled to their own volume of the crystal. It's the cold, dilute limit, with no phonons, clusters or Kondo effect, and with no spin–orbit coupling unless that is named.", "our tests": "In our r²SCAN tests on about ten symmetric defects in six good metals, a denser mesh or a smearing of 0.04 eV changed the resistivity by at most 2%, and a cell of half the size by at most 4% (or 5% for one very weak scatterer). On 28 impurities' places, about twice as many fresh starts of the same kinds found nothing lower by more than about 0.01 eV, but other kinds of start often did. The functionals' spread is no bound on the error. Every guest between the sites also had a separate search, which began with it in a host atom's place. That found a lower form for about one in twelve, all in compounds, and their records give that form or tell of it. About half of all the guests between the sites also had a wider search in VASP, which led to a form lower than ours for about 4% of them, so some of the rest probably have one too. Where H, B, C, N, O, F, P, S, Cl or Ar stands for a host atom, it was also searched from farther off that site. That found a lower form or pair at about one site in five, as their records say. Other guests had that search only in a few roomy hosts. About 600 of the searched sites also had a wider search in VASP, which led to a still lower form or pair at about 4% of them, so some of the rest probably have one too.", "lab check": "This method passed its lab check on elemental metals. The main method differed from the measured residual resistivities of 67 solutes and vacancies, in 12 elemental metals, by 30% on average, where our limit for passing is 35%. The 6 vacancies were off by a factor of 1.6 on average (5 too high), and the 12 solutes in cobalt by a factor of 1.6 on average (11 too low). The worst was a magnetic solute, too low by a factor of 4.9 in r²SCAN, but within a quarter in three other functionals. The main method differed from 6 less certain values, among them Ru's only two, by a factor of 2.3 on average. We found no measurement for Rh, Ir or a compound.", "host": {"formula": "Zr2Si", "structure": "CuAl2 type", "space group": "I4/mcm (140)", "a, b and c in r²SCAN, Å": [6.627, 6.627, 5.302]}, "defects": [{"defect": "C between the sites", "the added resistivity in the dilute limit, in µΩ·cm per at.%, as a mean over directions": {"r²SCAN": 39.0, "PBEsol": 34.1, "RPBE": 35.0, "LAK": 46.6}, "the methods' range, as % of their mean": 32, "that resistivity along each axis, in r²SCAN": {"a": 51.2, "c": 14.5}, "that resistivity from the small cell, in r²SCAN": {"relaxed": 39.9}, "the relaxed defect, in r²SCAN": {"nearest atoms' distances from it, Å (and those of their sites in the perfect crystal)": ["4 Zr at 2.11 (1.99)"], "largest move of a host atom, Å": 0.13, "swelling of the crystal at a fixed number of sites, Å³, from the stress": 10.6}, "search": {"starts": 7, "of which ended in this form": 5, "next lowest ends, in r²SCAN": [{"eV higher, in the small cell": 0.38, "nearest atoms": {"Zr": 5}, "shortest distance, Å": 2.09}]}}, {"defect": "C begun on the Zr site, with a host atom displaced", "the added resistivity in the dilute limit, in µΩ·cm per at.%, as a mean over directions": {"r²SCAN": 62.2, "PBEsol": 61.2, "RPBE": 55.7, "LAK": 65.1}, "the methods' range, as % of their mean": 15, "that resistivity along each axis, in r²SCAN": {"a": 76.9, "c": 32.7}, "that resistivity from the small cell, in r²SCAN": {"relaxed": 62.3, "with the host's atoms left on their sites": 72.2}, "the relaxed defect, in r²SCAN": {"nearest atoms' distances from it, Å (and those of their sites in the perfect crystal)": ["1 Si at 1.89 (4.05)", "1 Zr at 2.17 (2.01)", "1 Si at 2.25 (2.28)"], "largest move of a host atom, Å": 2.2, "distance from the site's middle, Å": 1.37, "swelling of the crystal at a fixed number of sites, Å³, from the stress": -9.1}, "search": {"starts": 7, "of which ended in this form": 2, "next lowest ends, in r²SCAN": [{"eV higher, in the large cell": 0.04, "nearest atoms": {"Si": 1, "Zr": 2}, "shortest distance, Å": 2.13}, {"eV higher, in the small cell": 0.23, "nearest atoms": {"Zr": 3}, "shortest distance, Å": 2.14}, {"eV higher, in the small cell": 0.45, "nearest atoms": {"Si": 1, "Zr": 2}, "shortest distance, Å": 2.1}]}, "doubts": ["Some of these results are doubtful; see the notes after them."], "notes_on_the_results": {"doubts": ["A host atom has moved 2.20 Å from its site, so the name says only how the defect began, and the method is less reliable for it."]}}, {"defect": "C on the Si site", "the added resistivity in the dilute limit, in µΩ·cm per at.%, as a mean over directions": {"r²SCAN": 7.16, "PBEsol": 5.62, "RPBE": 7.57, "LAK": 8.1}, "the methods' range, as % of their mean": 35, "that resistivity along each axis, in r²SCAN": {"a": 8.25, "c": 4.97}, "that resistivity from the small cell, in r²SCAN": {"relaxed": 6.96, "with the host's atoms left on their sites": 4.23}, "the relaxed defect, in r²SCAN": {"nearest atoms' distances from it, Å (and those of their sites in the perfect crystal)": ["1 Si at 2.19 (2.21)", "4 Zr at 2.55 (2.65)"], "largest move of a host atom, Å": 0.11, "distance from the site's middle, Å": 0.44, "swelling of the crystal at a fixed number of sites, Å³, from the stress": -10.9}, "search": {"starts": 6, "of which ended in this form": 6}}], "where it sits": {"about": "Each place's energy over the lowest one's, in eV, with any host atom that it replaces returned to the crystal. Vibrations are left out, and this doesn't say how much dissolves. The energies depend on the host's chemical potentials, and are given at the two outer bounds, where one of its own point defects costs nothing. A compound that forms a second phase first can stop an eV or more short of either. A functional is left out if those defects lack it, or if in it they would form by themselves. A place that is lowest at both bounds is lowest at any composition, and otherwise these don't settle it.", "at the bound that is rich in Zr": {"between the sites": {"r²SCAN": 1.52, "PBEsol": 1.58, "RPBE": 1.35}, "begun on the Zr site, with a host atom displaced": {"r²SCAN": 5.84, "PBEsol": 5.59, "RPBE": 5.38}, "on the Si site": {"r²SCAN": 0.0, "PBEsol": 0.0, "RPBE": 0.0}}, "at the bound that is rich in Si": {"between the sites": {"r²SCAN": 0.0, "PBEsol": 0.0, "RPBE": 0.0}, "begun on the Zr site, with a host atom displaced": {"r²SCAN": 2.32, "PBEsol": 2.17, "RPBE": 2.19}, "on the Si site": {"r²SCAN": 2.47, "PBEsol": 2.1, "RPBE": 2.32}}, "halfway between those": {"between the sites": {"r²SCAN": 0.0, "PBEsol": 0.0, "RPBE": 0.0}, "begun on the Zr site, with a host atom displaced": {"r²SCAN": 3.32, "PBEsol": 3.08, "RPBE": 3.11}, "on the Si site": {"r²SCAN": 0.48, "PBEsol": 0.26, "RPBE": 0.48}}}, "series": ["The resistivity of C between the sites in conductors for wiring", "The resistivity of foreign atoms between the sites of Zr2Si", "The resistivity of C in place of an atom in conductors for wiring", "The resistivity of foreign atoms on the Zr site of Zr2Si", "The resistivity of foreign atoms on the Si site of Zr2Si"], "structures, in r²SCAN": {"crystal": {"primitive vectors, Å": [[0.0, 0.0, -5.3025], [3.3133, -3.3133, -2.6512], [-3.3133, -3.3133, 2.6512]], "atoms, Å": ["Zr 1.0452 -2.2681 -2.6512", "Zr -1.0452 -2.2681 0", "Zr 1.0452 -4.3585 -5.3025", "Zr -1.0452 -4.3585 -2.6512", "Si 0 0 -1.3256", "Si 0 0 -3.9768"], "supercell, in primitive vectors": [[4, -2, 2], [2, -2, -2], [2, 2, 2]]}, "C between the sites": {"place in the crystal, Å": [0.0, -3.313, 1.326], "nearest atoms, from there": ["C 0 0 0", "Zr -1.115 1.115 -1.406", "Zr 1.115 1.115 1.406", "Zr 1.115 -1.115 -1.406", "Zr -1.115 -1.115 1.406", "Si 0 -3.357 0", "Si 0 3.357 0", "Si -3.357 0 0", "Si 3.357 0 0", "Zr -2.262 2.262 1.34", "Zr -2.262 -2.262 -1.34", "Zr 2.262 -2.262 1.34", "Zr 2.262 2.262 -1.34", "Zr 1.048 1.048 -3.989", "Zr -1.048 -1.048 -3.989", "Zr 1.048 -1.048 3.989", "Zr -1.048 1.048 3.989", "Si 0.004 3.335 -2.668", "Si 0.004 -3.335 2.668", "Si -0.004 -3.335 -2.668", "Si -0.004 3.335 2.668", "Si -3.335 0.004 2.668", "Si -3.335 -0.004 -2.668", "Si 3.335 0.004 -2.668", "Si 3.335 -0.004 2.668"]}, "C begun on the Zr site, with a host atom displaced": {"place in the crystal, Å": [1.045, -2.268, -2.651], "nearest atoms, from there": ["Si 0.529 -0.305 0.199", "C -0.776 0.007 -1.132", "Zr -1.912 -1.869 -0.045", "Si -1.085 2.234 -1.306", "Si -1.07 2.282 1.38", "Si 2.362 -1.124 -1.377", "Zr 1.092 1.091 -2.527", "Zr 1.189 1.173 2.652", "Zr 0.004 -2.028 -2.638", "Zr 0.067 -2.059 2.637", "Zr -2.071 0.006 2.689", "Zr 3.282 1.128 0.025", "Zr 1.208 3.282 0.026", "Zr -3.294 1.21 0.003", "Zr 1.261 -3.285 -0.018", "Zr -2.202 0.058 -2.764", "Si -1.036 -4.286 -1.309", "Si -1.027 -4.293 1.3", "Si -4.312 -1.043 1.305", "Si -4.354 -1.048 -1.32", "Si 2.257 -1.053 -3.963", "Si -1.049 2.279 3.989", "Si -1.055 2.261 -4.01", "Si 2.272 -1.046 4.034", "Zr -2.103 4.509 0.012", "Zr 4.566 -2.128 -0.016", "Zr 0.004 4.487 -2.637"]}, "C on the Si site": {"place in the crystal, Å": [0.0, 0.0, -1.326], "nearest atoms, from there": ["C 0 0 0.439", "Si 0 0 2.629", "Zr 1.015 -2.174 -1.292", "Zr -1.015 2.174 -1.292", "Zr 2.174 1.015 -1.292", "Zr -2.174 -1.015 -1.292", "Zr -1.017 -2.182 1.294", "Zr 1.017 2.182 1.294", "Zr -2.182 1.017 1.294", "Zr 2.182 -1.017 1.294", "Si 0 0 -2.766", "Zr -1.028 -4.331 -1.32", "Zr 1.028 4.331 -1.32", "Zr -4.331 1.028 -1.32", "Zr 4.331 -1.028 -1.32", "Si -3.292 3.293 0.002", "Si -3.293 -3.292 0.002", "Si 3.292 -3.293 0.002", "Si 3.293 3.292 0.002", "Zr -1.037 4.344 1.327", "Zr 1.037 -4.344 1.327", "Zr -4.344 -1.037 1.327", "Zr 4.344 1.037 1.327", "Zr -1.039 2.257 3.975", "Zr -2.257 -1.039 3.975", "Zr 1.039 -2.257 3.975", "Zr 2.257 1.039 3.975"]}}, "run_times": ["r²SCAN relaxation of the perfect crystal in our DFT code (6 atoms): 19 s on 8 vCPUs (Intel Xeon).", "r²SCAN relaxations from several starts, without symmetry, in our DFT code, 4 runs (96 to 97 atoms): 896 to 7,609 s each on 16 vCPUs (AMD EPYC, Intel Xeon 6975P-C, Intel Xeon Platinum 8259CL).", "r²SCAN search for lower electronic states in our DFT code, 3 runs (96 to 97 atoms): 853 to 1,346 s each on 16 vCPUs (AMD EPYC, AMD EPYC 9755).", "PBEsol stresses of the perfect crystal, for its volume, in our DFT code (6 atoms): 87 s on 8 vCPUs (Intel Xeon).", "PBEsol search for lower electronic states in our DFT code, 3 runs (96 to 97 atoms): 588 to 1,173 s each on 16 vCPUs (AMD EPYC 9755, Intel Xeon 6975P-C).", "RPBE stresses of the perfect crystal, for its volume, in our DFT code (6 atoms): 87 s on 8 vCPUs (Intel Xeon).", "RPBE search for lower electronic states in our DFT code, 3 runs (96 to 97 atoms): 387 to 1,091 s each on 16 vCPUs (AMD EPYC 9755, Intel Xeon 6975P-C, Intel Xeon Platinum 8488C).", "r²SCAN relaxation in our DFT code, 2 runs (192 to 193 atoms): 256 to 425 s each on 16 vCPUs (AMD EPYC, Intel Xeon 6975P-C).", "r²SCAN residual resistivity in our DFT code, 8 runs (96 to 193 atoms): 265 to 1,522 s each on 16 vCPUs (AMD EPYC 9755, Intel Xeon, Intel Xeon Platinum 8488C).", "PBEsol residual resistivity in our DFT code, 2 runs (192 to 193 atoms): 272 to 765 s each on 16 vCPUs (AMD EPYC, Intel Xeon).", "RPBE residual resistivity in our DFT code, 3 runs (192 to 193 atoms): 657 to 1,119 s each on 16 vCPUs (AMD EPYC 9755, Intel Xeon 6975P-C).", "LAK stresses of the perfect crystal, for its volume, in our DFT code (6 atoms): 60 s on 8 vCPUs (AMD EPYC).", "LAK residual resistivity in our DFT code (193 atoms): 660 s on 16 vCPUs (AMD EPYC 9755).", "r²SCAN single point on the perfect supercell in our DFT code, 2 runs (96 to 192 atoms): 32 to 69 s each on 16 vCPUs (AMD EPYC).", "PBEsol single point on the perfect supercell in our DFT code (192 atoms): 67 s on 16 vCPUs (AMD EPYC).", "RPBE single point on the perfect supercell in our DFT code (192 atoms): 57 s on 16 vCPUs (AMD EPYC).", "r²SCAN stresses of the perfect crystal, for its volume, in our DFT code (6 atoms): 64 s on 8 vCPUs (AMD EPYC).", "r²SCAN relaxation in our DFT code, in which at least one calculation stopped for want of memory, 2 runs: 221 to 479 s each on 16 vCPUs (AMD EPYC, AMD EPYC 9755).", "r²SCAN relaxation in our DFT code, 2 runs (192 atoms): 31 to 39 s each on one H100.", "PBEsol residual resistivity in our DFT code, in which at least one calculation stopped for want of memory: 497 s on 16 vCPUs (Intel Xeon 6975P-C).", "PBEsol residual resistivity in our DFT code (192 atoms): 29 s on one H100.", "LAK residual resistivity in our DFT code, in which at least one calculation stopped for want of memory, 2 runs: 158 to 186 s each on 16 vCPUs (AMD EPYC, Intel Xeon 6975P-C).", "LAK residual resistivity in our DFT code, 2 runs (192 atoms): 26 to 36 s each on one H100."]}